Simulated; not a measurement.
{"formula": "La2ZrIr4Ge3", "space_group": "P-4m2", "property": "electric field gradients and quadrupole couplings", "method": {"name": "r²SCAN", "program": "dft", "known_error": "These runs use's own PAW data, which differ from the ground state's."}, "notes": ["The gradients are for atoms at rest. Vzz is the tensor's principal value of largest size. A coupling is the size of eQVzz/h, for the isotope's tabulated quadrupole moment Q (Stone, IAEA, INDC(NDS)-0833, 2021). A site's number counts its element's sites in the structure's order.", "Spin–orbit coupling is left out, which can move the gradients at and beside Ir. In our tests it moved some heavy elements' by next to nothing, and Bi's in Bi₂Se₃ by over half."], "caution": "Some of these results are doubtful; see the notes after them.", "values": {"sites": {"La": {"Vzz_1e21_V_per_m2": 6.67, "asymmetry": 0.47, "isotope": "139La", "quadrupole_coupling_size_MHz": 33.2, "highest_NQR_line_MHz": 6.96}, "Zr": {"Vzz_1e21_V_per_m2": 4.56, "asymmetry": 0.0, "isotope": "91Zr", "quadrupole_coupling_size_MHz": 19.4, "highest_NQR_line_MHz": 5.83}, "Ir1": {"Vzz_1e21_V_per_m2": 11.2, "asymmetry": 0.0, "Vzz_axis": "along c", "isotope": "191Ir", "quadrupole_coupling_size_MHz": 222, "highest_NQR_line_MHz": 111}, "Ir2": {"Vzz_1e21_V_per_m2": 5.62, "asymmetry": 0.0, "Vzz_axis": "along c", "isotope": "191Ir", "quadrupole_coupling_size_MHz": 111, "highest_NQR_line_MHz": 55.4}, "Ir3": {"Vzz_1e21_V_per_m2": 40.7, "asymmetry": 0.02, "Vzz_axis": "at right angles to c", "isotope": "191Ir", "quadrupole_coupling_size_MHz": 803, "highest_NQR_line_MHz": 401}, "Ge1": {"Vzz_1e21_V_per_m2": 2.32, "asymmetry": 0.0, "isotope": "73Ge", "quadrupole_coupling_size_MHz": 11.0, "highest_NQR_line_MHz": 1.83}, "Ge2": {"Vzz_1e21_V_per_m2": -4.84, "asymmetry": 0.09, "isotope": "73Ge", "quadrupole_coupling_size_MHz": 22.9, "highest_NQR_line_MHz": 3.82}}}, "structure": {"cell": {"a": 4.213, "c": 10.947}, "sites": [["La", "2g", 0, 0.5, 0.2632], ["Zr", "1a", 0, 0, 0], ["Ir", "1c", 0.5, 0.5, 0.5], ["Ir", "1d", 0, 0, 0.5], ["Ir", "2g", 0, 0.5, 0.8518], ["Ge", "1b", 0.5, 0.5, 0], ["Ge", "2g", 0, 0.5, 0.6229]], "relaxed_in": "r²SCAN", "starting_structure": "a calculated one from the Alexandria database"}, "ground_state": {"method": "r²SCAN", "program": "dft", "energy_above_hull_meV_per_atom": 6, "magnetic_order": "none"}, "notes_on_the_results": {"notes": ["By Löwdin's projections in the DFT code, Ir1's d orbitals hold 8.08 electrons, and dxy + dx²−y² − (dxz + dyz)/2 − dz² is −0.20, with z along the axis of Vzz; Ir2's d orbitals hold 8.06 electrons, and dxy + dx²−y² − (dxz + dyz)/2 − dz² is −0.15, with z along the axis of Vzz; Ir3's d orbitals hold 8.09 electrons, and dxy + dx²−y² − (dxz + dyz)/2 − dz² is −0.01, with z along the axis of Vzz. These counts move charge from anions to cations, so they compare only between sites with like neighbours, and to about 0.03 electron. A positive imbalance makes Vzz more positive, but uneven p orbitals, which aren't counted, often outweigh it.", "The gradient at Ir1, Ir2 and Ir3 is less sure than the known error says.", "At La, Zr, Ge1 and Ge2, a coarser mesh of k-points may change the gradient by up to a quarter, or by 0.04 × 10²¹ V/m² where it is small."]}, "run_times": {"this_property": ["r²SCAN single point with electric field gradients (10 atoms, 1,960 k-points): 78 s on 4 vCPUs (Intel Xeon).", "r²SCAN single point with electric field gradients on a coarser k-mesh as a check (10 atoms, 968 k-points): 1.9 min on 4 vCPUs (Intel Xeon).", "r²SCAN single point (10 atoms, 432 k-points): 44 s on 4 vCPUs (AMD EPYC).", "Together these used 16 vCPU-minutes."]}}